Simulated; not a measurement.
{"property": "binding energies and charge levels of a defect pair", "host": "bulk 2H-MoS₂", "formula": "MoS2", "space_group": "P6_3/mmc", "defect": "F on a site of S next to W on a site of Mo", "symbol": "F_S–W_Mo", "method": "The defects' values and the gaps are calculated by DFT, and not measured. The main ones are the hybrid HSE06's, with r²SCAN's beside them where those were obtained. The program is the DFT code, a plane-wave PAW code, at 420 eV, with one mean-value k-point in each supercell. In every functional the cell is held at the measured lattice, and the host's sites and the distances between them are r²SCAN's. At each charge r²SCAN relaxed many starts in the small cell (sites, bonds made or broken, spins and random moves), and the best of those in the main cell. HSE06 then relaxed the best few at the charges that might be stable, with further starts where a carrier might settle on one atom. Charged cells have Kumagai and Oba's correction (Phys. Rev. B 89, 195205), by our own code, with the static permittivity. Band edges are the perfect crystal's in the same functional, a hybrid's from a coarse mesh plus r²SCAN's change to a fine one, and they aren't shifted to the measured gap. As a check of the size, r²SCAN's lowest structures were relaxed again in the large cell. There is no spin–orbit coupling, dispersion term or vibrational energy. Each run's spin is collinear and fixed. Open shells with no net spin were tried only on dangling bonds in a covalent crystal, or where some moments had turned over by themselves. Holes on separate anions were mostly tried only with parallel spins, so their net spin is undecided.", "known_error": "Against 60 measured levels of pairs, most of them in Si and none a deep one in an oxide, this method's HSE06 missed by 0.09 eV on average and by at most 0.42, so close levels or spins may be in the wrong order, and 14 of the 60 came out metastable or at or beyond a band's edge. Against 18 measured binding energies HSE06 missed by 0.21 eV on average and by at most 0.74, nearly always binding too strongly. Other functionals' values weren't checked against measurements. Levels in wide-gap oxides and nitrides are probably less sure, since they move with the share of exact exchange. The large cell moved about 95% of r²SCAN's levels and bindings by 0.09 eV or less, though it tends to move a layered host's further. Searching 61 defects again, with three times the random moves, found a lower state in HSE06 for 5 of them, by 0.2 to 0.5 eV, and at 7 of 183 stable charges.", "definitions": "The two parts are nearest neighbours of their kinds of site, and an interstitial lies beside its partner or on an atom beside it. A binding energy is the separate parts' energy less the pair's, so it's positive where they attract. At a fixed charge the parts share it in the cheapest way that their counted states allow, which may leave a hole (h⁺) or an electron (e⁻) to the crystal. At a given Fermi level each has its own stable charge, and electrons come and go at that level. A neutral defect is the lowest of its neutral state and its charged ones with their carriers given to the crystal, at the band's edge or self-trapped. Each charge has the lowest sites, shape and spin that were found for it, so a level may join states on unlike sites. Levels are thermodynamic. Stable charges, structures and unlabelled values are HSE06's. A level at or just beyond an edge is of a localised state, and may lie inside the real gap, above all where HSE06's is too narrow. Another functional's values are for the same charges, from its own valence band, and may lie outside its own gap. They're left out where no such state was obtained in it, or its lowest isn't counted. A state isn't counted if a carrier has over 30% of its weight spread on the far half of the atoms, so shallow, hydrogen-like levels are missing, and such a donor or acceptor shows as charged across the gap. Nor is one in which the host breaks down at an extreme charge, by joining its anions with more holes than the parts bring or by further atoms leaving their sites, though most that have a milder charge's shape do count, as do most pairs with v_O at +2. Such states weren't searched in full. A state's energy is its cell's less the perfect cell's, with its electrons exchanged at the valence band's top and no reservoir for its atoms. Its nearest atoms are in Å from its middle. An atom's moment is the spin in its share of the cell, which can be a neighbour's dangling bond's. A small v is a vacancy.", "notes_with_values_in_HSE06_unless_they_name_another_method": [], "band_gap_eV": {"HSE06": 1.44, "r2SCAN": 1.0}, "binding_energies": {"at_fixed_charge": [{"reaction": "F_S(+1) + W_Mo(0) → F_S–W_Mo(+1)", "binding_eV": {"HSE06": -0.06, "r2SCAN": -0.06, "r2SCAN_in_the_large_cell": -0.06}}, {"reaction": "F_S(0) + W_Mo(0) → F_S–W_Mo(0)", "binding_eV": {"HSE06": -0.02, "r2SCAN": -0.03, "r2SCAN_in_the_large_cell": -0.03}}, {"reaction": "F_S(-1) + W_Mo(0) → F_S–W_Mo(-1)", "binding_eV": {"HSE06": -0.04, "r2SCAN": -0.04, "r2SCAN_in_the_large_cell": -0.04}}], "by_fermi_level_in_HSE06": [{"fermi_level": "the valence band's top", "reaction": "F_S(+1) + W_Mo(0) → F_S–W_Mo(+1)", "binding_eV": {"HSE06": -0.06}}, {"fermi_level": "mid-gap", "reaction": "F_S(0) + W_Mo(0) → F_S–W_Mo(0)", "binding_eV": {"HSE06": -0.02}}, {"fermi_level": "the conduction band's bottom", "reaction": "F_S(-1) + W_Mo(0) → F_S–W_Mo(-1)", "binding_eV": {"HSE06": -0.04}}], "between_neutral_defects_in_HSE06": {"binding_eV": {"HSE06": -0.02}, "with_their_carriers_in_the_crystal": []}, "further_apart_in_r2SCAN": {"charge": 1, "about": "Some pairings beyond nearest neighbours, on the nearest pair's kinds of site, each relaxed once at its spin, with no search. A negative energy means that it's bound more strongly.", "pairings": [{"sites_apart_Å": 3.98, "energy_above_the_nearest_pair_eV": {"r2SCAN": -0.07}}, {"sites_apart_Å": 4.61, "energy_above_the_nearest_pair_eV": {"r2SCAN": -0.06}}, {"sites_apart_Å": 5.08, "energy_above_the_nearest_pair_eV": {"r2SCAN": -0.05}}]}}, "stable_charges_in_HSE06": [1, 0, -1], "charge_transition_levels": [{"transition": "(+1/0)", "above_valence_band_eV": {"HSE06": 0.52, "r2SCAN": 0.41, "r2SCAN_in_the_large_cell": 0.44}, "below_conduction_band_in_HSE06_eV": 0.91}, {"transition": "(0/-1)", "above_valence_band_eV": {"HSE06": 1.38, "r2SCAN": 1.06, "r2SCAN_in_the_large_cell": 1.05}, "below_conduction_band_in_HSE06_eV": 0.05}], "parts_alone": {"F_S": {"stable_charges_in_HSE06": [1, 0, -1], "charge_transition_levels": [{"transition": "(+1/0)", "above_valence_band_eV": {"HSE06": 0.56, "r2SCAN": 0.44, "r2SCAN_in_the_large_cell": 0.47}, "below_conduction_band_in_HSE06_eV": 0.88}, {"transition": "(0/-1)", "above_valence_band_eV": {"HSE06": 1.36, "r2SCAN": 1.05, "r2SCAN_in_the_large_cell": 1.04}, "below_conduction_band_in_HSE06_eV": 0.07}]}, "W_Mo": {"stable_charges_in_HSE06": [0], "charge_transition_levels": []}}, "states": [{"method": "HSE06", "charge": 1, "stable_for_fermi_levels_eV": [0.0, 0.52], "net_spin_μB": 0, "structure": "One W lies on a 6-fold site of Mo, with 1 F at 2.17 Å and 5 S at 2.37 to 2.38 Å. One F lies 0.34 Å from a 3-fold site of S, with 1 W at 2.17 Å, 2 Mo at 2.22 Å and 1 S at 2.77 Å. Those two atoms are 2.17 Å apart.", "energy_eV": {"HSE06": -5331.266}, "of_which_Kumagai_Oba_correction_eV": 0.101, "nearest_atoms": ["W 0.00 -0.89 0.62", "F 0.00 0.89 -0.62", "Mo 1.59 1.84 0.61", "Mo -1.59 1.85 0.61", "S -1.56 -1.82 2.14", "S 1.56 -1.82 2.14", "S 0.00 0.94 2.14", "S -1.56 -1.78 -0.94", "S 1.56 -1.78 -0.94", "Mo -3.15 -0.87 0.60", "Mo 3.15 -0.87 0.60", "S -3.15 0.94 -0.94", "S 3.15 0.94 -0.94", "Mo 1.58 -3.64 0.58", "Mo -1.58 -3.64 0.58", "S 1.57 3.65 -0.95", "S -1.57 3.65 -0.95"]}, {"method": "HSE06", "charge": 0, "stable_for_fermi_levels_eV": [0.52, 1.38], "net_spin_μB": 1, "structure": "One W lies on a 6-fold site of Mo, with 1 F at 2.11 Å and 5 S at 2.37 to 2.38 Å. One F lies 0.39 Å from a 3-fold site of S, with 1 W at 2.11 Å and 2 Mo at 2.15 to 2.68 Å. Those two atoms are 2.11 Å apart. Its largest moments, in μB, are 0.83 on Mo.", "energy_eV": {"HSE06": -5330.744}, "of_which_Kumagai_Oba_correction_eV": 0, "nearest_atoms": ["W -0.12 -0.82 0.66", "F 0.12 0.82 -0.66", "Mo 1.45 1.89 0.65", "S 1.42 -1.74 2.20", "S -1.69 -1.74 2.19", "S -1.71 -1.70 -0.88", "S 1.45 -1.74 -0.88", "S -0.16 1.01 2.19", "Mo -1.82 1.97 0.80", "S 3.04 1.00 -0.88", "Mo 3.02 -0.81 0.67", "Mo 1.44 -3.58 0.65", "Mo -3.30 -0.81 0.67", "Mo -1.71 -3.56 0.65", "S 1.42 3.72 -0.88"], "next_state_found": {"method": "HSE06", "higher_by_eV": {"HSE06": 0.31}, "net_spin_μB": 1, "structure": "One F lies 0.38 Å from a 3-fold site of S, with 2 Mo at 2.14 Å and 1 W at 2.70 Å. One W lies on a 6-fold site of Mo, with 5 S at 2.35 to 2.39 Å and 1 F at 2.70 Å. Those two atoms are 2.70 Å apart. Its largest moments, in μB, are 0.67 on W."}}, {"method": "HSE06", "charge": -1, "stable_for_fermi_levels_eV": [1.38, 1.44], "net_spin_μB": 0, "structure": "One F lies 0.51 Å from a 3-fold site of S, with 1 W at 2.11 Å, 1 Mo at 2.16 Å and 2 S at 2.76 to 2.80 Å. One W lies on a 6-fold site of Mo, with 1 F at 2.11 Å and 5 S at 2.38 to 2.40 Å. Those two atoms are 2.11 Å apart.", "energy_eV": {"HSE06": -5329.36}, "of_which_Kumagai_Oba_correction_eV": 0.19, "nearest_atoms": ["F 0.75 -0.21 -0.71", "W -0.75 0.21 0.71", "Mo 2.32 0.22 0.71", "S -0.81 2.01 2.27", "S 0.79 -0.71 2.27", "S -0.80 2.06 -0.80", "S -2.34 -0.73 -0.80", "S -2.35 -0.67 2.26", "S 2.37 2.06 -0.79", "Mo 0.79 -2.63 0.94", "Mo 0.79 2.95 0.75", "Mo -2.39 2.96 0.74", "S 3.91 -0.74 -0.80", "Mo -2.37 -2.55 0.77", "Mo -3.96 0.21 0.72"], "next_state_found": {"method": "HSE06", "higher_by_eV": {"HSE06": 0.27}, "net_spin_μB": 0, "structure": "One F lies 0.52 Å from a 3-fold site of S, with 2 Mo at 2.15 to 2.16 Å and 2 S at 2.75 Å. One W lies on a 6-fold site of Mo, with 5 S at 2.33 to 2.39 Å and 1 F at 2.94 Å. Those two atoms are 2.94 Å apart."}}], "search": {"charges_tried": [-3, -2, -1, 0, 1, 2, 3], "r2SCAN_relaxations_in_the_small_cell": 298, "r2SCAN_relaxations_in_the_main_cell": 23, "HSE06_relaxations": 5}, "host_crystal": {"lattice": "measured (Physical Review B 65, 0921051, 2002), with the atoms relaxed in r²SCAN", "primitive_cell_Å": ["3.1690 0.0000 0.0000", "-1.5845 2.7444 0.0000", "0.0000 0.0000 12.3240"], "atoms_Å": ["Mo 0.0000 1.8296 3.0810", "Mo 1.5845 0.9148 9.2430", "S 0.0000 1.8296 7.6898", "S 1.5845 0.9148 4.6342", "S 1.5845 0.9148 1.5278", "S 0.0000 1.8296 10.7962"], "static_permittivity_in_r2SCAN_xx_yy_zz": [14.9, 14.9, 6.0], "supercells": {"small": {"atoms": 72, "nearest_image_Å": 11}, "main": {"atoms": 120, "nearest_image_Å": 12.7, "matrix": [[4, 0, 0], [0, -1, -1], [3, 5, 0]], "k_point": [0.23, 0.27, 0.25]}, "large": {"atoms": 240, "nearest_image_Å": 17.6}}}, "run_times": ["search of many r²SCAN relaxations, four at a time, in the small cell, 10 runs (72 atoms): 887 to 2,276 s each on 16 vCPUs (AMD EPYC).", "r²SCAN relaxation, in the main cell, 30 runs: 59 to 418 s each on 8 vCPUs (AMD EPYC, Intel Xeon).", "HSE06 band edges, in the primitive cell (6 atoms): 14 s on 32 vCPUs (AMD EPYC).", "r²SCAN band edges, in the primitive cell, 2 runs (6 atoms): 10 s each on 32 vCPUs (AMD EPYC).", "HSE06 relaxation, in the main cell, 6 runs: 6 to 13 s each on one H100.", "r²SCAN relaxation, in the large cell: 50 s on 32 vCPUs (AMD EPYC).", "r²SCAN relaxation, in the large cell, 3 runs: 6 to 9 s each on one H100."]}